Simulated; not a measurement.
{"material": "amorphous In₈₅Sn₈Al₇ oxide", "nominal_atomic_percent": {"Al": 2.76, "In": 33.46, "O": 60.63, "Sn": 3.15}, "how_its_cells_were_made": "The learned potential PET-MAD-S 1.6 cooled 6 melts of about 100 atoms (starting temperature 3200 to 3700 K) at 71 to 740 K/ps, with its pressure corrected to DFT's, to 45% of their starting temperature, and then to 300 K in a few ps. VASP, in r²SCAN+rVV10 without spin, then relaxed each glass's atoms and volume at 0 K. Springs kept the hot anions from pairing. So fast a quench leaves more disorder than a real glass has, and the composition may really crystallise or unmix.", "cells": 6, "density": {"method": "The volume that VASP's r²SCAN+rVV10 gave after the learned potential's quench.", "known_error": "It was 4% from the measured density (root mean square) in 45 oxide glasses and dense films.", "g_per_cm3": 6.7}, "thermal_conductivity": {"method": "Calculated by the harmonic theory of Allen and Feldman, in r²SCAN+rVV10 without spin, by our plane-wave PAW DFT code. That relaxed each cell's atoms again at its volume, to 0.003 eV/Å, and found its force constants by perturbation theory, at 500 eV and Γ. They were interpolated to 4×4×4 wavevectors, with the long-ranged forces of the Born charges. A mode's diffusivity sums its couplings to the others by the heat flux, and we gave that sum's delta function a Gaussian's standard deviation of 1 to 1.1 meV, which is four spacings of the lower half of the modes. The modes have Bose–Einstein statistics, and the structure is frozen at every temperature. Anharmonicity, the long free paths of sound waves, any electrons' heat and a film's interfaces are left out.", "known_error": "It usually reads low, and it failed its check on films. For about 55 bulk oxide glasses at room temperature, it gave a median 0.8 of the measured value, and 0.65 to 1.1 for eight in ten. About a quarter of those were measured as diffusivities, which we multiplied by our own heat capacities. For 19 oxide and nitride films the median was 0.8 too, but that range was 0.5 to 1.6, and it predicted the changes between one laboratory's films no better than assuming none. In–Zn and In–Ga–Zn oxides read 0.45 to 0.75, and no oxide of Hf or Zr could be checked. Other temperatures are nearly unchecked, and the cold values can be much lower still, as Si₃N₄'s was at 100 K.", "numerical_tests": "In tests on three to fourteen oxide cells each, other k-points, a higher cutoff or HSE06 moved the value at 300 K by under 2%. Twice the atoms moved Al₂O₃'s by 2%, and SiO₂'s by −1 ± 8%. VASP's force constants, with our own sum, agreed within 3% in two cells.", "cautions": ["Some of these results are doubtful; see the notes after them."], "at_300_k_w_per_m_k": 0.799, "its_standard_error_over_the_cells": 0.006, "by_cell_at_300_k_w_per_m_k": {"1": 0.799, "2": 0.781, "3": 0.78, "4": 0.808, "5": 0.806, "6": 0.82}, "thermal_diffusivity_at_300_k_mm2_per_s": 0.321, "by_temperature_w_per_m_k": {"100 K": 0.443, "150 K": 0.586, "200 K": 0.685, "250 K": 0.753, "300 K": 0.799, "400 K": 0.854, "500 K": 0.884, "600 K": 0.901}, "notes_on_the_results": {"cautions": ["In cell 6, the Bragg reflections are near or over our limit for a glass, so there may be some crystalline order."]}}, "minimum_thermal_conductivity": {"method": "Cahill and Pohl's formula, for comparison, with the speeds of sound from Voigt's averages of VASP's r²SCAN+rVV10 elastic constants. For those a learned potential proposed how the ions follow a strain.", "known_error": "For about 75 oxides and nitrides, the value at 300 K was a median 1.0 times the measured one, and 0.7 to 1.6 for eight in ten. Such cells' Young's moduli average about a fifth under the measured ones, so the speeds are probably a tenth low.", "longitudinal_and_transverse_speeds_km_per_s": [5.1, 2.54], "at_300_k_w_per_m_k": 0.91, "at_high_temperature_w_per_m_k": 1.0}, "thermodynamics": {"method": "Our harmonic sums over the same r²SCAN+rVV10 modes of our DFT code, at constant volume.", "known_error": "They weren't checked against measurements. They leave out anharmonicity, expansion, the glass transition and the configurational entropy.", "heat_capacity_j_per_g_k": {"100 K": 0.165, "150 K": 0.241, "200 K": 0.299, "250 K": 0.341, "300 K": 0.371, "400 K": 0.409, "500 K": 0.43, "600 K": 0.442}, "vibrational_entropy_at_300_k_j_per_k_and_mole_of_atoms": 21.6, "zero_point_energy_mev_per_atom": 62.5}, "vibrations": {"method": "Our sums over the same harmonic r²SCAN+rVV10 modes and Allen–Feldman diffusivities of our DFT code, with the cells pooled. A participation ratio is 1 where all atoms share a mode's energy equally.", "known_error": "They weren't checked against measurements. In four cells of various glasses, VASP's wavenumbers agreed within about 5 cm⁻¹ (root mean square). So small a cell describes the lowest band poorly, and overstates a localised mode's participation ratio.", "columns": ["per cent of the modes", "their mean diffusivity in mm²/s", "per cent of the conductivity at 300 K", "their mean participation ratio at Γ", "per cent of the infrared intensity at Γ, by the Born charges of every cell"], "by_wavenumber_per_cm": {"0 to 50": [1.8, 0.872, 6.1, 0.18, 0.3], "50 to 100": [9.1, 0.48, 17.2, 0.27, 1.3], "100 to 150": [12.0, 0.418, 19.4, 0.3, 2.1], "150 to 200": [9.8, 0.373, 13.7, 0.35, 4.3], "200 to 250": [8.4, 0.263, 8.0, 0.36, 6.3], "250 to 300": [6.9, 0.198, 4.7, 0.32, 9.3], "300 to 350": [6.8, 0.239, 5.3, 0.3, 12.2], "350 to 400": [7.3, 0.27, 6.0, 0.3, 15.1], "400 to 450": [7.1, 0.28, 5.7, 0.3, 13.9], "450 to 500": [7.0, 0.28, 5.1, 0.28, 11.2], "500 to 550": [6.2, 0.25, 3.7, 0.26, 6.7], "550 to 600": [5.7, 0.21, 2.6, 0.23, 6.0], "600 to 650": [4.9, 0.161, 1.6, 0.15, 3.8], "650 to 700": [3.6, 0.095, 0.6, 0.1, 3.0], "700 to 750": [1.7, 0.039, 0.1, 0.04, 1.8], "750 to 800": [1.1, 0.046, 0.1, 0.04, 1.7], "800 to 850": [0.5, 0.019, 0.0, 0.03, 1.2], "850 to 900": [0.1, 0.013, 0.0, 0.04, 0.1]}}, "dielectric_response": {"method": "Perturbation theory in r²SCAN+rVV10 by our DFT code, on a shifted 2×2×2 mesh, with the ions' part from the harmonic modes at Γ. One soft mode can dominate that part in a cell, so these are medians over every cell.", "known_error": "These weren't themselves checked against measurements. In 356 oxide cells both constants were a median 2% above those of a method in VASP, whose static constant erred by about 25% against measured oxides. That one was 1.6 to 1.8 times too high for five of nine films with much La or Zr, and only 0.4 to 0.6 of the four highest measured constants, those of Nb₂O₅, SrTa₂O₆, LaLuO₃ and a bismuth borate.", "electronic_dielectric_constant": 4.4, "static_dielectric_constant": 15.9, "mean_born_charges_e": {"Al": 2.84, "In": 3.27, "O": -2.14, "Sn": 4.0}}, "notes_on_the_results": {"remarks": ["2 of the 6 melts showed Bragg peaks at first, and ended amorphous only when cooled again, faster."]}, "run_times": ["r²SCAN+rVV10 relaxation, perturbation theory with a field and Allen–Feldman sums in our DFT code, 6 runs (99 to 102 atoms): 629 to 1,144 s each on 16 vCPUs (AMD EPYC, Intel Xeon)."]}